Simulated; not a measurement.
{"material": "amorphous Hf₀.₇Zr₀.₃O₁.₄₅N₀.₃₆ on GaN", "family": "amorphous insulators on GaN and silicon carbide", "design": {"channel": "GaN", "host": "Hf", "guest": "Zr", "share": 0.3, "nitrogen": 0.2}, "what": "one cell of amorphous Hf₀.₇Zr₀.₃O₁.₄₅N₀.₃₆", "formula": "Hf26Zr11N14O53", "method": "Quenched from the melt with the learned potential PET-MAD, which also gave the vibrations, and relaxed with its cell in r²SCAN (our DFT code). The gap with vibrations is from one snapshot, so its difference from the gap at rest is noisy. A gap is at Γ. It passes over one filled level for every 20 anions, and up to as many empty ones that are spread over fewer than ten atoms. The optical permittivity is from r²SCAN in VASP.", "check_against_measurements": {"summary": "Barriers for holes were compared with 18 photoemission values from three groups, mostly of simple oxides on GaN. A change of insulator within one group's values was 0.63 eV off, against 1.03 eV for predicting no change, but among the metal oxides alone it was hardly better than predicting no change. Barriers for electrons failed the same check (1.6 eV off, no better than no change), and oxynitrides, the interface's own dipole and the other properties are unchecked.", "properties": {"barrier for holes": {"bar": "missed, with an error in a change of 0.63 eV, where 0.5 was allowed and predicting no change gives 1.03", "least_change_taken_as_resolved": "0.65 eV"}}, "failed": {"barrier for electrons": "an error in a change of 1.63 eV, against a bar of 0.50 and 1.60 for predicting no change"}}, "known_limit": "Against 12 measured cases on GaN and SiC, ten of this method's conduction edges were within about 0.8 eV, as often high as low. MgO's was about 3 eV too low, and that of an oxide of Al and Ti 1.5 eV too high. So a change in the barrier for electrons between insulators was no better than predicting none.", "caveats": ["By our own rule, a cell is partly crystallised if its cations' strongest Bragg peak is over half a perfect crystal's. Glassy ones have 0.15 to 0.4 of it, and some lie between.", "The hybrid's gaps of these glasses can miss those of real films by about 2 eV either way. Silica's is 9.9 eV against a measured 8.9 (Afanas'ev and Stesmans, 2000), and MgO's barriers on GaN are 2.3 eV for holes and 0.1 for electrons, against a measured 1.2 and 2.8 (Supardan and colleagues, 2019)."], "quench_ps": 14.1, "partly_crystallised": false, "density_g_cm3": 8.12, "optical_permittivity_zz": 4.898, "gap_ev": {"r2scan": 3.674, "hse06": 4.58, "dielectric_dependent_pbe0": 4.941, "dielectric_dependent_pbe0_with_vibrations": 4.689}, "cations": {"Hf": {"anions_around": 6.115, "median_bond_angstrom": 2.113}, "Zr": {"anions_around": 6.0, "median_bond_angstrom": 2.13}}, "largest_force_left_ev_angstrom": 0.035, "structure_from_learned_potential": {"lattice_angstrom": [[11.105, 0.0, 0.0], [0.0, 11.105, 0.0], [0.0, 0.0, 11.105]], "sites_fractional": [["Hf", 0.003, 0.467, 0.4056], ["O", 0.0452, 0.9113, 0.3851], ["O", 0.1649, 0.4278, 0.9585], ["Hf", 0.1299, 0.4968, 0.6956], ["O", 0.891, 0.8209, 0.1411], ["N", 0.873, 0.2272, 0.9045], ["O", 0.4955, 0.9494, 0.8996], ["Zr", 0.6303, 0.5922, 0.9002], ["O", 0.6648, 0.6119, 0.2476], ["O", 0.3109, 0.4338, 0.6407], ["O", 0.161, 0.8829, 0.5799], ["O", 0.1659, 0.4782, 0.3302], ["O", 0.24, 0.5978, 0.8067], ["N", 0.5635, 0.3926, 0.2133], ["Zr", 0.987, 0.1884, 0.7712], ["Hf", 0.0483, 0.9142, 0.7258], ["Zr", 0.323, 0.0183, 0.8358], ["O", 0.9807, 0.5276, 0.8049], ["Hf", 0.2951, 0.5017, 0.4643], ["Hf", 0.929, 0.1806, 0.5105], ["O", 0.7226, 0.4726, 0.7685], ["Hf", 0.5258, 0.2775, 0.0596], ["Hf", 0.801, 0.1178, 0.0522], ["O", 0.6486, 0.7621, 0.0098], ["N", 0.1095, 0.6378, 0.0398], ["O", 0.462, 0.747, 0.2087], ["O", 0.1851, 0.1211, 0.2856], ["Hf", 0.1486, 0.8183, 0.9953], ["O", 0.9903, 0.8363, 0.8894], ["O", 0.3469, 0.3231, 0.4414], ["O", 0.4612, 0.1765, 0.2098], ["O", 0.7281, 0.0036, 0.192], ["Hf", 0.26, 0.2802, 0.9174], ["Hf", 0.8235, 0.7868, 0.9645], ["O", 0.9393, 0.7943, 0.6146], ["Zr", 0.9937, 0.5083, 0.9915], ["N", 0.359, 0.9449, 0.379], ["N", 0.496, 0.6742, 0.7921], ["Zr", 0.0503, 0.2326, 0.1966], ["Hf", 0.8381, 0.6821, 0.2501], ["O", 0.1211, 0.0658, 0.8071], ["Hf", 0.6039, 0.7452, 0.661], ["Hf", 0.7215, 0.2984, 0.8289], ["Hf", 0.4172, 0.7695, 0.3817], ["Zr", 0.3064, 0.0758, 0.145], ["O", 0.2454, 0.978, 0.0039], ["Hf", 0.1998, 0.0128, 0.4374], ["N", 0.919, 0.037, 0.6567], ["O", 0.2041, 0.638, 0.589], ["Zr", 0.8376, 0.5927, 0.6891], ["Hf", 0.4833, 0.5594, 0.2047], ["Hf", 0.902, 0.956, 0.2702], ["Hf", 0.073, 0.7413, 0.4867], ["O", 0.9556, 0.3842, 0.1283], ["O", 0.9856, 0.5702, 0.5635], ["O", 0.6427, 0.1749, 0.7295], ["O", 0.3195, 0.7464, 0.978], ["N", 0.9555, 0.0908, 0.1528], ["N", 0.5601, 0.116, 0.4267], ["O", 0.1045, 0.1532, 0.5398], ["O", 0.9718, 0.2851, 0.3651], ["O", 0.8859, 0.2867, 0.6467], ["N", 0.8303, 0.5911, 0.0565], ["O", 0.1839, 0.2154, 0.0711], ["N", 0.7101, 0.636, 0.5589], ["O", 0.5763, 0.8724, 0.4073], ["O", 0.6515, 0.4044, 0.9771], ["Zr", 0.6488, 0.5277, 0.4248], ["N", 0.6547, 0.9253, 0.6473], ["O", 0.2419, 0.7068, 0.3856], ["Zr", 0.3297, 0.7375, 0.717], ["O", 0.3962, 0.9311, 0.6973], ["O", 0.8241, 0.4864, 0.3277], ["O", 0.3056, 0.5485, 0.1633], ["O", 0.1217, 0.3947, 0.5363], ["O", 0.1326, 0.3108, 0.759], ["O", 0.4564, 0.9611, 0.1364], ["O", 0.3866, 0.1577, 0.9886], ["O", 0.8173, 0.8185, 0.3744], ["O", 0.2113, 0.8523, 0.809], ["O", 0.4884, 0.5985, 0.0229], ["O", 0.7736, 0.9672, 0.9299], ["Hf", 0.7553, 0.4321, 0.1555], ["Hf", 0.5073, 0.28, 0.3691], ["O", 0.4422, 0.756, 0.566], ["N", 0.7564, 0.7107, 0.8029], ["O", 0.1667, 0.8299, 0.1731], ["N", 0.4584, 0.5651, 0.3947], ["Hf", 0.813, 0.9172, 0.5476], ["O", 0.3964, 0.3877, 0.9687], ["Hf", 0.6402, 0.0186, 0.816], ["Hf", 0.4762, 0.9917, 0.5327], ["Zr", 0.1595, 0.6547, 0.2234], ["Hf", 0.2985, 0.5589, 0.9786], ["N", 0.0035, 0.6489, 0.33], ["O", 0.6347, 0.1674, 0.9558], ["O", 0.6285, 0.3629, 0.4729], ["O", 0.7387, 0.2539, 0.1481], ["Hf", 0.2532, 0.2589, 0.6033], ["O", 0.327, 0.103, 0.5456], ["O", 0.3277, 0.1904, 0.7658], ["Zr", 0.5684, 0.005, 0.2799], ["Hf", 0.4788, 0.8119, 0.0339], ["O", 0.835, 0.0522, 0.4215]]}, "structure_after_r2scan": {"lattice_angstrom": [[10.919, -0.126, -0.181], [-0.126, 11.317, 0.102], [-0.181, 0.102, 11.075]], "sites_fractional": [["Hf", 0.9994, 0.463, 0.4061], ["O", 0.0509, 0.9044, 0.3743], ["O", 0.1549, 0.4184, 0.9777], ["Hf", 0.1222, 0.4872, 0.6919], ["O", 0.8935, 0.814, 0.131], ["N", 0.8673, 0.2288, 0.9024], ["O", 0.4894, 0.9337, 0.9026], ["Zr", 0.641, 0.5879, 0.9164], ["O", 0.657, 0.6331, 0.2714], ["O", 0.309, 0.4312, 0.6455], ["O", 0.1646, 0.8853, 0.5735], ["O", 0.1653, 0.4854, 0.3367], ["O", 0.2356, 0.5788, 0.813], ["N", 0.5643, 0.3973, 0.2216], ["Zr", 0.9773, 0.1824, 0.7671], ["Hf", 0.0551, 0.9174, 0.7163], ["Zr", 0.3285, 0.0295, 0.8409], ["O", 0.9825, 0.5276, 0.8076], ["Hf", 0.2978, 0.5005, 0.4723], ["Hf", 0.9298, 0.1712, 0.5001], ["O", 0.7287, 0.4774, 0.777], ["Hf", 0.5227, 0.2723, 0.0618], ["Hf", 0.7896, 0.1158, 0.0455], ["O", 0.6553, 0.761, 0.0177], ["N", 0.1066, 0.6341, 0.0404], ["O", 0.4506, 0.7493, 0.2146], ["O", 0.1808, 0.1139, 0.2824], ["Hf", 0.1563, 0.8117, 0.9885], ["O", 0.997, 0.8409, 0.8815], ["O", 0.3496, 0.3288, 0.445], ["O", 0.4549, 0.1766, 0.212], ["O", 0.7257, 0.991, 0.1792], ["Hf", 0.2487, 0.2786, 0.9204], ["Hf", 0.8214, 0.8148, 0.9541], ["O", 0.9425, 0.7902, 0.613], ["Zr", 0.987, 0.5046, 0.9937], ["N", 0.3674, 0.9538, 0.3685], ["N", 0.4986, 0.6631, 0.7975], ["Zr", 0.0501, 0.2263, 0.1932], ["Hf", 0.8339, 0.675, 0.2399], ["O", 0.1228, 0.0665, 0.8019], ["Hf", 0.6055, 0.7493, 0.6731], ["Hf", 0.7139, 0.3017, 0.829], ["Hf", 0.421, 0.7773, 0.3899], ["Zr", 0.3046, 0.0639, 0.1486], ["O", 0.245, 0.9721, 0.002], ["Hf", 0.2061, 0.0114, 0.4345], ["N", 0.9215, 0.0308, 0.6452], ["O", 0.2036, 0.6339, 0.5923], ["Zr", 0.8411, 0.6015, 0.6952], ["Hf", 0.4867, 0.5647, 0.2143], ["Hf", 0.9031, 0.9467, 0.2606], ["Hf", 0.0733, 0.7425, 0.4813], ["O", 0.9455, 0.3724, 0.1275], ["O", 0.9784, 0.5603, 0.564], ["O", 0.659, 0.1831, 0.7132], ["O", 0.323, 0.7345, 0.9686], ["N", 0.9477, 0.0901, 0.1473], ["N", 0.5763, 0.1236, 0.4239], ["O", 0.1084, 0.1501, 0.529], ["O", 0.9701, 0.2841, 0.3582], ["O", 0.8966, 0.2786, 0.6318], ["N", 0.8164, 0.5708, 0.065], ["O", 0.1807, 0.2015, 0.0698], ["N", 0.7061, 0.6489, 0.5674], ["O", 0.5868, 0.8823, 0.4105], ["O", 0.6463, 0.4005, 0.9808], ["Zr", 0.6497, 0.5349, 0.4363], ["N", 0.6624, 0.925, 0.6459], ["O", 0.2409, 0.7195, 0.3885], ["Zr", 0.3289, 0.7163, 0.7344], ["O", 0.4551, 0.0259, 0.7089], ["O", 0.8167, 0.4843, 0.3265], ["O", 0.3052, 0.5495, 0.1723], ["O", 0.1197, 0.3889, 0.5352], ["O", 0.122, 0.3106, 0.7642], ["O", 0.4618, 0.9615, 0.1335], ["O", 0.3817, 0.1531, 0.9861], ["O", 0.8234, 0.8111, 0.3663], ["O", 0.2331, 0.8594, 0.7977], ["O", 0.4926, 0.5946, 0.0329], ["O", 0.7659, 0.9767, 0.9184], ["Hf", 0.7576, 0.4137, 0.159], ["Hf", 0.5094, 0.2829, 0.3726], ["O", 0.4338, 0.7882, 0.5862], ["N", 0.7576, 0.7136, 0.8094], ["O", 0.1733, 0.8264, 0.1655], ["N", 0.4587, 0.5774, 0.4087], ["Hf", 0.8099, 0.907, 0.5354], ["O", 0.389, 0.3838, 0.9776], ["Hf", 0.6214, 0.0303, 0.7942], ["Hf", 0.4898, 0.0057, 0.5302], ["Zr", 0.1604, 0.6561, 0.2256], ["Hf", 0.2947, 0.5482, 0.9897], ["N", 0.002, 0.6446, 0.3279], ["O", 0.6205, 0.1714, 0.9404], ["O", 0.6232, 0.3713, 0.4834], ["O", 0.7102, 0.237, 0.1443], ["Hf", 0.2543, 0.2566, 0.6007], ["O", 0.3325, 0.109, 0.5365], ["O", 0.3206, 0.2019, 0.7682], ["Zr", 0.5734, 0.0103, 0.2779], ["Hf", 0.4826, 0.8094, 0.0377], ["O", 0.8376, 0.0405, 0.4085]]}, "run_times": ["r²SCAN and HSE06 on the channel's crystal in our DFT code (4 atoms): 11 s on 16 vCPUs (Intel Xeon).", "melt, quench and vibrations of the glass with PET-MAD, 6 runs (104 atoms): 1,671 to 1,793 s each on 4 vCPUs (AMD EPYC).", "r²SCAN relaxation of the glass in our DFT code, 6 runs (104 atoms): 135 to 798 s each on 16 vCPUs (AMD EPYC, Intel Xeon).", "levels of the glass in our DFT code, once with HSE06 and twice with dielectric-dependent PBE0, 6 runs (104 atoms): 417 to 1,026 s each on 16 vCPUs (AMD EPYC, Intel Xeon).", "melt and quench of the insulator on the channel with PET-MAD, 10 runs (289 atoms): 794 to 3,330 s each on 16 vCPUs (AMD EPYC, Intel Xeon).", "r²SCAN relaxation of the stack in our DFT code, 10 runs (379 atoms): 607 to 1,836 s each on 16 vCPUs (AMD EPYC, Intel Xeon)."]}